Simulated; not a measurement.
{"formula": "BaPd(IO3)4", "space_group": "P1", "property": "an insulator's quasiparticle gap, as photoemission measures it", "method": {"name": "a repeat of G₀W₀, starting from the crystal as relaxed in r²SCAN", "program": "VASP 6.6.1", "settings": {"start": "r²SCAN"}, "as_run": ["G₀W₀ was repeated only on a coarser k-mesh and with the smaller bases, with no estimate of the repeat's own error. The corrections for finer meshes and for the largest basis are our DFT code's in both results, and are unchecked."], "by_quantity": ["band gap, least direct gap: G₀W₀ from r²SCAN"], "the_first_calculation_in_general": "One step of many-body perturbation theory corrects a starting functional's band edges for screened exchange and correlation. Excitons, phonons and spin–orbit coupling, which usually lower absorption edges, are left out. Started from r²SCAN it averaged 0.1 eV above 24 simple solids' measured gaps, and started from HSE06 0.3, scattering by 0.2. From r²SCAN, shallow filled d levels left gaps too narrow, by 1.4 eV in CuCl and 0.5 in ZnO, probably partly because our basis is incomplete. Our DFT code calculates the quasiparticle levels. Our own scripts extrapolate them in plane waves and k-points, interpolate the corrections onto the crystal's denser bands, and for heavy atoms may estimate spin–orbit coupling from its effect in r²SCAN."}, "caution": "Some of these results are doubtful; see the notes after them.", "structure": {"cell": {"a": 5.835, "b": 7.374, "c": 8.109, "alpha": 105.35, "beta": 94.36, "gamma": 112.66}, "sites": [["Ba", "1a", 0.0008, 0.0003, 0.0003], ["Pd", "1a", 0.2191, 0.9977, 0.4747], ["I", "1a", 0.3011, 0.6928, 0.6898], ["I", "1a", 0.3075, 0.6432, 0.1739], ["I", "1a", 0.6111, 0.3441, 0.848], ["I", "1a", 0.6823, 0.308, 0.3425], ["O", "1a", 0.0326, 0.3955, 0.0943], ["O", "1a", 0.0801, 0.7809, 0.5928], ["O", "1a", 0.111, 0.7894, 0.2356], ["O", "1a", 0.1692, 0.697, 0.8862], ["O", "1a", 0.2919, 0.2109, 0.7066], ["O", "1a", 0.3401, 0.2131, 0.3528], ["O", "1a", 0.424, 0.6436, 0.3865], ["O", "1a", 0.483, 0.3109, 0.0417], ["O", "1a", 0.5765, 0.9396, 0.774], ["O", "1a", 0.6306, 0.6018, 0.8781], ["O", "1a", 0.688, 0.0639, 0.2283], ["O", "1a", 0.8121, 0.3393, 0.5637]], "relaxed_in": "r²SCAN", "starting_structure": "a measured one from the Crystallography Open Database"}, "values": {"band_gap_by_G₀W₀_from_r²SCAN_in_eV": 4.13, "least_direct_gap_by_G₀W₀_from_r²SCAN_in_eV": 4.15, "excess_of_the_least_direct_gap_over_the_band_gap_by_G₀W₀_from_r²SCAN_in_eV": 0.02}, "notes_on_the_results": {"notes": ["VASP repeated G₀W₀ from r²SCAN on the ground state's structure, with its own PAW files, on 4 k-points. A band edge lies off that mesh, so the two codes are taken to differ there as they do on it. VASP also repeated the runs that extrapolate the basis, up to a cutoff of 165 eV in the screening, on a coarse mesh. The corrections for finer meshes and higher cutoffs are our DFT code's.", "Band gap by G₀W₀: 4.13 eV with VASP's runs in place of those of our DFT code, against 4.14 from our DFT code alone. The least direct gap is 4.15 eV, against 4.17.", "G₀W₀ was repeated only on a coarser k-mesh and with the smaller bases, with no estimate of the repeat's own error. The corrections for finer meshes and for the largest basis are our DFT code's in both results, and are unchecked."]}, "run_times": {"this_calculation": ["VASP, G₀W₀@r²SCAN quasiparticle energies with their ground state, 2 runs (18 atoms, 4 k-points): 10 min (784 bands, 100 eV screening cutoff) and 25 min (848 bands, 105 eV screening cutoff) on 16 vCPUs.", "VASP, G₀W₀@r²SCAN quasiparticle energies with their ground state (18 atoms, 4 k-points, 1,560 bands, 165 eV screening cutoff): 15 min on 60 vCPUs (AMD EPYC).", "Together these used 25 vCPU-hours."]}}